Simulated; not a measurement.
{"formula": "ZnSnP2", "space_group": "I-42d", "property": "point defect", "of": {"defect": "Gd on Zn's site"}, "method": {"name": "r²SCAN supercell at one k-point, searched from several starting structures in PBEsol, relaxed in VASP, given its energies by single points in our DFT code, corrected for its size, and set against HSE06's band edges, with the 4f electrons of Gd held in the core, as many as Gd³⁺ has, but only in VASP", "program": "VASP 6.6.1 for the supercells' structures, with our DFT code for their energies, our DFT code for the band edges and the permittivity, and pydefect 0.10.1 for the correction", "known_error": "This sort of defect wasn't checked systematically, but donors' levels deeper than 0.1 eV were 0.4 eV from measured ones on average, and anion vacancies' 0.6 eV; any level at which the 4f shell of Gd gains or loses an electron is missing, and so is any charge that needs one; formation energies were 0.5 eV off for Schottky and Frenkel pairs, nearly all in halides, and a like calculation of neutral oxygen vacancies was 0.8 eV off. All those tests but the oxygen vacancies' had VASP's energies for the supercells, and not our DFT code's. The cells weren't relaxed again in our DFT code, which would usually change the energies only slightly."}, "notes": ["Charges from +1 to −1 were calculated, in a supercell of 48 atoms whose images lie 10.6 Å apart. There, at one mean-value k-point, away from Γ, VASP relaxed seven defect structures with PBEsol, and then, with r²SCAN, the best at each charge that the defect held. A relaxation stops, often at its first step in the second functional, once it is predicted to gain under 4 meV more in the first or 8 meV in the second, and that gain is counted. One that runs out of steps may have up to 50 meV left. The size correction (after Kumagai and Oba) uses a static permittivity of 12.7 to 13.0 by axis.", "Only the nearest neighbours are listed, so longer bonds may be left out.", "The remaining notes are on the crystal's structure and ground state.", "The gap in r²SCAN is typically 20 to 30% too narrow, by our tests."], "values": {"host_band_gap_eV": 1.67, "stable_charges": [1, 0], "transition_levels": [{"charges": "+1/0", "above_valence_band_eV": 1.66, "below_conduction_band_eV": 0.01, "kind": "shallow donor"}], "formation_energy_with_fermi_level_at_valence_band_top_eV": {"+1": 1.37, "0": 3.04, "-1": 4.71}, "formation_energy_with_fermi_level_in_mid_gap_eV": 2.21, "growth_for_these_energies": {"favours_the_defect": "most", "chemical_potentials_from_elements_at_0_K_eV": {"Gd": -3.52, "Zn": -0.93}, "in_equilibrium_with": ["solid GdP from the Materials Project", "solid SnP from our own calculations"]}}, "structure": {"cell": {"a": 5.65, "c": 11.325}, "sites": [["Zn", "4a", 0, 0, 0], ["Sn", "4b", 0, 0, 0.5], ["P", "8d", 0.2283, 0.25, 0.125]], "relaxed_in": "r²SCAN", "starting_structure": "a calculated one from the Materials Project"}, "ground_state": {"method": "r²SCAN", "program": "our DFT code", "energy_above_hull_meV_per_atom": 0, "magnetic_order": "none"}, "notes_on_the_results": {"notes": ["Aligned by the mean electrostatic potential, HSE06's valence-band top lies 0.28 eV below r²SCAN's, and its conduction-band bottom 0.14 eV above r²SCAN's, whose gap is 1.25 eV with the supercell's settings. These values leave out spin–orbit coupling, which narrows the ground state's gap by 0.02 eV. Unless it is said below, a deep level stays put while those edges move, so its depth changes by that edge's shift.", "The formation energies and levels are from single points in our DFT code with r²SCAN, at the same k-point, on the structures that VASP relaxed: the perfect cell's and the defect's at charges of +1, 0 and −1. The elements' energies are our DFT code's too, as the chemical potentials are. The structures, the spins, the orbitals that decide which states count and the band masses are VASP's. So are r²SCAN's own gap and band edges above. In our DFT code, Gd's seven 4f electrons are in the valence, with their spins parallel to any others.", "The level (+1/0) is shallow: no deeper state of its electron was found by a search that began in PBEsol, and a hydrogen-like model with a calculated band mass of 0.12 free-electron masses binds it by roughly 0.01 eV. No negative state was found to be stable in the gap (though −1 misses by under 0.01 eV).", "At a charge of +1, it has 4 P at 2.69 Å, where Zn had 4 P at 2.38 Å.", "At a charge of −1 it or the atoms near it can rearrange, but the best such structure that was found misses being stable by 0.00 eV where it comes nearest: it has 4 P at 2.66 to 2.81 Å and 1 Sn at 3.15 Å, where Zn had 4 P at 2.38 Å, and lies 0.6 Å off the site, and one P atom has moved 0.8 Å away from the defect's site.", "In VASP the 4f electrons of Gd are held in the core, so any band edge, level or trapping that they would bring is left out. At a charge of −1 the extra electrons spread widely from each of the search's usual starting structures that settled in PBEsol, whose conduction band lies too low. So two distorted starting structures were relaxed again at a k-point where that band lies 0.31 eV higher. The lowest structure that kept those electrons localised was relaxed in r²SCAN at the usual k-point, and kept them there too."]}, "run_times": {"this_property": ["Our DFT code, r²SCAN single point, 5 runs: from 4 s (8 atoms, 75 k-points) to 46 s (48 atoms, 1 k-point, spin-polarised, charged cell) on 4 vCPUs, summing to 2.3 min.", "Our DFT code, HSE06 single point with band energies (8 atoms, 75 k-points, bands at 2 k-points): 29 s on 16 vCPUs (AMD EPYC).", "Our DFT code, r²SCAN single point with band energies (8 atoms, 5×5×5 k-mesh, bands at 4 k-points): 10 s on 4 vCPUs (AMD EPYC).", "Our DFT code, r²SCAN DFPT Γ-point phonons, permittivity and Born charges with their ground state (8 atoms, 147 k-points, 8×8×8 k-mesh for the density and further k-points of its own for the field's response): 30 s on 16 vCPUs (AMD EPYC).", "pydefect, finite-size charge corrections, 7 runs: 2 to 3 s each on 4 vCPUs (AMD EPYC), summing to 18 s.", "Its runs, timed or not, include those on the perfect crystal, and any on an element, but not those behind its hull of competing phases."]}}